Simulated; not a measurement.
{"formula": "LuRh2", "space_group": "Fd-3m", "property": "relaxed structure and ground state", "method": {"name": "r²SCAN", "program": "ABINIT 10.8.3", "in_general": "The crystal is relaxed with density functional theory in ABINIT, a plane-wave PAW code, using r²SCAN, a meta-GGA functional, with spin. DFT starts from a learned potential's guess (PET-MAD or PET-OMat) where that lies near the starting structure, and from the starting structure too where the guess goes far. A few collinear magnetic orders are tried wherever a moment survives, and the relaxation keeps the starting symmetry unless such an order lowers it. All this is at 0 K, for perfectly ordered crystals, without zero-point energy, spin–orbit coupling, a Hubbard U or long-range dispersion forces. ABINIT's PAW files are the JTH set, which was made with PBE."}, "structure": {"origin_choice": 2, "cell": {"a": 7.429}, "sites": [["Lu", "8a", 0.125, 0.125, 0.125], ["Rh", "16d", 0.5, 0.5, 0.5]], "relaxed_in": "r²SCAN", "starting_structure": "a measured one from the Crystallography Open Database", "before_relaxation": {"space_group": "Fd-3m", "origin_choice": 2, "cell": {"a": 7.416}, "sites": [["Lu", "8a", 0.125, 0.125, 0.125], ["Rh", "16d", 0.5, 0.5, 0.5]]}}, "values": {"volume_Å3_per_atom": 17.09, "density_g_per_cm3": 12.34, "formation_energy_eV_per_atom": -0.775, "band_gap_eV": 0.0, "magnetic_order": "none"}, "measured": ["Measured at an unlisted temperature: a = 7.416 Å (Transactions of the Metallurgical Society of AIME 236, 1509, 1966; COD 1537888). The relaxed volume is 0.5% larger."], "notes_on_the_results": {"notes": ["Relaxed LuRh₂: space group Fd-3m, 6 atoms in the primitive cell, 17.09 Å³ per atom, 12.34 g/cm³", "Neighbours: Lu has 12 Rh at 3.08 Å and 4 Lu at 3.22 Å. Rh has 6 Rh at 2.63 Å and 6 Lu at 3.08 Å [icosahedron].", "Formation energy: −0.775 eV per atom, from hcp Lu (space group P6_3/mmc) and fcc Rh (space group Fm-3m).", "Magnetism: no moments. No lower state came from starting with parallel spins.", "Band gap (r²SCAN): none, so it is a metal. The density of states at the Fermi level, averaged over about 0.1 eV, is 0.52 per eV per atom."]}, "run_times": {"this_calculation": ["ABINIT, r²SCAN single point, 4 runs (6 atoms): from 60 s (6×6×6 k-mesh, light settings) to 2.7 min (6×6×6 k-mesh, spin-polarised, light settings) on 16 vCPUs, summing to 7.6 min.", "The learned potential PET-OMat, finite-difference Hessian to precondition DFT's relaxation (6 atoms): 13 s on 4 vCPUs (Intel Xeon).", "ABINIT, r²SCAN relaxation (6 atoms, 6×6×6 k-mesh, 2 steps): 2.0 min on 16 vCPUs (Intel Xeon).", "ABINIT, r²SCAN single point with band energies (6 atoms, 432 k-points, bands at 45 k-points): 2.0 min on 16 vCPUs (Intel Xeon).", "Together these used 3.1 vCPU-hours."]}}